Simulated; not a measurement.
{"formula": "TbTi2Ga4", "space_group": "I4/mmm", "property": "plasma frequency and Fermi velocity", "method": {"name": "r²SCAN", "program": "Our DFT code and BoltzTraP2 26.3.1", "known_error": "In our tests on 28 metals, its plasma frequencies missed the measured ones by 13% in the median and were mostly too high, most of all in the magnets Fe and FeSn, at 1.7 and 2.6 times the measured."}, "notes": ["BoltzTraP2 interpolated the bands from 216 irreducible k-points. The sums over the Fermi surface are at 300 K, without spin–orbit coupling. The plasma frequency is Drude's, unscreened. All electrons are taken to have one mean free path λ, which isn't calculated. Correlations that make electrons heavier are left out.", "These are the figures of the magnetic order that is given, and can change much with that order.", "The remaining notes are on the crystal's structure and ground state.", "Tb is calculated as trivalent, with its 4f electrons held in the core, so their moment and levels are left out. Its PAW file is pslibrary's, regenerated with an added f projector that was set by agreement with VASP.", "r²SCAN can give a metal moments that are too large, or that the real one lacks, and can choose the wrong order."], "values": {"plasma_frequency_eV": 2.64, "rms_fermi_velocity_1e5_m_per_s": 3.05, "resistivity_times_mean_free_path_1e-16_ohm_m2": 23.6, "lowest_plasma_frequency_eV": 2.43, "highest_plasma_frequency_eV": 3.02, "resistivity_times_mean_free_path_along_best_axis_1e-16_ohm_m2": 19.6, "resistivity_times_mean_free_path_along_worst_axis_1e-16_ohm_m2": 26.3}, "structure": {"cell": {"a": 6.684, "c": 5.547}, "sites": [["Tb", "2a", 0, 0, 0], ["Ti", "4d", 0, 0.5, 0.25], ["Ga", "8h", 0.3059, 0.3059, 0]], "relaxed_in": "r²SCAN", "starting_structure": "a calculated one from the Materials Project"}, "ground_state": {"method": "r²SCAN", "program": "our DFT code", "energy_above_hull_meV_per_atom": 26, "magnetic_order_without_4f_moments": "antiferromagnetic"}, "notes_on_the_results": {"notes": ["The plasma frequency is 2.43 eV in the ab plane and 3.02 along c, with a root mean square of 2.64. On their own k-mesh, these sums have 0.51 states per eV and atom at the Fermi level.", "The resistivity times λ is 26.3 × 10⁻¹⁶ Ω m² in the ab plane and 19.6 along c, with a harmonic mean of 23.6."]}, "run_times": {"this_property": ["Our DFT code, r²SCAN single point with band energies, 5 runs (14 atoms, 360 k-points, spin-polarised): from 23 s (bands at 42 k-points) to 99 s (bands at 320 k-points) on 16 vCPUs, summing to 3.9 min.", "BoltzTraP2, band interpolation and Boltzmann transport, 3 runs (14 atoms, 16 bands): from 3 s (42 irreducible k-points) to 5 s (216 irreducible k-points) on 4 vCPUs (Intel Xeon), summing to 12 s.", "Together these used 63 vCPU-minutes."]}}